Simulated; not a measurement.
{"formula": "NiBi3", "space_group": "P2_1/m", "property": "orbital make-up of the electronic states", "method": {"name": "r²SCAN+rVV10, with Löwdin's projections of the states", "program": "our DFT code", "known_error": "In our tests on 61 crystals, our DFT code and VASP agreed within 0.05 eV on a centre and 1 point on a share nine times in ten, but another choice of orbitals often changes a share by 10 to 60% of itself, and typically moves a centre by 0.1 eV, or by 0.3 for an early metal's d and 0.7 for a metal's p."}, "notes": ["Our DFT code projects the states on free atoms' orbitals, made orthogonal by Löwdin's method, and our own script averages over energy, so counts and shares are approximate.", "A shell's centre is the mean energy of the middle 80% of its filled states, over all its element's atoms, and its marks are the means around their 10% and 90% points. Its count includes its share of the bonds, so a formally empty shell has one too.", "Energies are from the Fermi level, and states are counted down to −12 eV, or −17 for Bi 6s and Bi 6p. A shell may have gaps between its marks, so its centre is a mean and needn't be a level. Weight in a distant band can pull a mark far out, and the centre too.", "Densities of states are of both spins, and are converged to about 5%, except beside narrow peaks and in dips. Those at the Fermi level are averaged over about 0.1 eV, so beside a steep edge they take in its tail.", "The rest of the states lies in shells that aren't named, such as most elements' outer s, or in no orbital, as between the atoms. Most metals' empty p shells aren't projected on, so their neighbours' counts and shares take in part of that weight.", "These states are calculated without spin–orbit coupling, which would split Bi 6p."], "caution": "The crystal's structure or ground state is in some doubt; see the notes after the results.", "values": {"filled_shells": {"Ni 3d": {"electrons_per_atom": 8.9, "centre_eV": -1.93, "lower_mark_eV": -3.1, "upper_mark_eV": -1.0}, "Bi 6s": {"electrons_per_atom": 1.9, "centre_eV": -10.93, "lower_mark_eV": -12.8, "upper_mark_eV": -5.8}, "Bi 6p": {"electrons_per_atom": 3.1, "centre_eV": -2.99, "lower_mark_eV": -6.9, "upper_mark_eV": -0.7}}, "states_at_the_fermi_level_per_eV_per_atom": 0.44, "mean_states_per_eV_per_atom_in_ranges_from_the_fermi_level": {"−1.5 to 0 eV": 0.79, "−0.3 to 0 eV": 0.44, "0 to 0.3 eV": 0.41, "0 to 1.5 eV": 0.5}, "shares_at_the_fermi_level_percent": {"Bi 6p": 70, "Ni 3d": 21, "Bi 6s": 5, "the rest": 5}, "states_at_the_fermi_level_per_eV_per_atom_of_its_element": {"Ni 3d": 0.37, "Bi 6s": 0.027, "Bi 6p": 0.41}}, "structure": {"cell": {"a": 6.74, "b": 3.435, "c": 9.505, "beta": 108.14}, "sites": [["Ni", "2e", 0.2274, 0.25, 0.1792], ["Bi", "2e", 0.4381, 0.25, 0.7059], ["Bi", "2e", 0.81, 0.25, 0.0454], ["Bi", "2e", 0.844, 0.25, 0.6186]], "relaxed_in": "r²SCAN+rVV10", "starting_structure": "a calculated one from the Alexandria database"}, "ground_state": {"method": "r²SCAN+rVV10", "program": "our DFT code", "energy_above_hull_meV_per_atom": 74, "magnetic_order": "none"}, "notes_on_the_results": {"notes": ["Within 1.5 eV of the Fermi level the density of states, per eV and atom and averaged over about 0.1 eV, is highest (1.28) at −1.30 eV. Within 1.5 eV of the Fermi level it is lowest (0.40) at +0.20 eV.", "The remaining notes are on the crystal's structure and ground state.", "Another structure of this formula, one from the Materials Project in space group Pnma, lies 60 meV per atom below the crystal."]}, "run_times": {"this_property": ["Our DFT code, r²SCAN+rVV10 single point with density of states (8 atoms, 240 k-points, 1,520-point k-mesh for the density of states): 54 s on 16 vCPUs (Intel Xeon)."]}}